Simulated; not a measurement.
{"title": "The resistivity that dilute Ta adds to Al3Sc", "method": "Plane-wave PAW DFT in our DFT code, at 570 eV with a Fermi–Dirac smearing of 0.1 eV. In a small cell of 64 sites, r²SCAN relaxed each defect from one or more shaken starts with no symmetry, and the lowest end was searched for lower electronic and magnetic states in each functional but LAK, which is run without spin, and only where r²SCAN finds no moment. A moment that gains under 0.01 eV is dropped. That form, and up to two within 0.2 eV of it, were then relaxed with their symmetry held in a large cell of 216 sites at the crystal's own lattice, which chose between them. The resistivity is that of a lone defect in the infinite metal, to all orders in the large cell's self-consistent potential (on 4×4×4 k-points), and is averaged over its equivalent sites and orientations. One at.% is one defect for each 100 of the crystal's atoms. PBEsol, RPBE and LAK take the same structure, scaled to their own volume of the crystal. It's the cold, dilute limit, with no phonons, clusters or Kondo effect, and with no spin–orbit coupling unless that is named.", "our tests": "In our r²SCAN tests on about ten symmetric defects in six good metals, a denser mesh or a smearing of 0.04 eV changed the resistivity by at most 2%, and a cell of half the size by at most 4% (or 5% for one very weak scatterer). On 28 impurities' places, about twice as many fresh starts of the same kinds found nothing lower by more than about 0.01 eV, but other kinds of start often did. The functionals' spread is no bound on the error. Where H, B, C, N, O, F, P, S, Cl or Ar stands for a host atom, it was also searched from farther off that site. That found a lower form or pair at about one site in five, as their records say. Other guests had that search only in a few roomy hosts. About 600 of the searched sites also had a wider search in VASP, which led to a still lower form or pair at about 4% of them, so some of the rest probably have one too.", "lab check": "This method passed its lab check on elemental metals. The main method differed from the measured residual resistivities of 67 solutes and vacancies, in 12 elemental metals, by 30% on average, where our limit for passing is 35%. The 6 vacancies were off by a factor of 1.6 on average (5 too high), and the 12 solutes in cobalt by a factor of 1.6 on average (11 too low). The worst was a magnetic solute, too low by a factor of 4.9 in r²SCAN, but within a quarter in three other functionals. The main method differed from 6 less certain values, among them Ru's only two, by a factor of 2.3 on average. We found no measurement for Rh, Ir or a compound.", "host": {"formula": "Al3Sc", "structure": "L12", "space group": "Pm-3m (221)", "a, b and c in r²SCAN, Å": [4.087, 4.087, 4.087]}, "defects": [{"defect": "Ta on the Sc site", "the added resistivity in the dilute limit, in µΩ·cm per at.%, as a mean over directions": {"r²SCAN": 5.72, "PBEsol": 5.54, "RPBE": 5.76, "LAK": 5.6}, "the methods' range, as % of their mean": 4, "that resistivity from the small cell, in r²SCAN": {"relaxed": 5.69, "with the host's atoms left on their sites": 4.97, "relaxed, with spin–orbit coupling": 5.79}, "the relaxed defect, in r²SCAN": {"nearest atoms' distances from it, Å (and those of their sites in the perfect crystal)": ["12 Al at 2.86 (2.89)"], "largest move of a host atom, Å": 0.03, "swelling of the crystal at a fixed number of sites, Å³, from the stress": -7.6, "Bader charge, e": -0.66, "host atoms' median Bader charges, e": {"Sc": 1.26, "Al": -0.42}}, "search": {"starts": 1}}, {"defect": "Ta on the Al site", "the added resistivity in the dilute limit, in µΩ·cm per at.%, as a mean over directions": {"r²SCAN": 25.4, "PBEsol": 25.9, "RPBE": 25.0, "LAK": 25.1}, "the methods' range, as % of their mean": 4, "that resistivity from the small cell, in r²SCAN": {"relaxed": 25.6, "with the host's atoms left on their sites": 28.7, "relaxed, with spin–orbit coupling": 25.4}, "the relaxed defect, in r²SCAN": {"nearest atoms' distances from it, Å (and those of their sites in the perfect crystal)": ["8 Al at 2.82 (2.89)", "4 Sc at 2.95 (2.89)"], "largest move of a host atom, Å": 0.07, "swelling of the crystal at a fixed number of sites, Å³, from the stress": 7.1, "Bader charge, e": -0.73, "host atoms' median Bader charges, e": {"Sc": 1.26, "Al": -0.42}}, "search": {"starts": 1}}], "where it sits": {"about": "Each place's energy over the lowest one's, in eV, with any host atom that it replaces returned to the crystal. Vibrations are left out, and this doesn't say how much dissolves. The energies depend on the host's chemical potentials, and are given at the two outer bounds, where one of its own point defects costs nothing. A compound that forms a second phase first can stop an eV or more short of either. A functional is left out if those defects lack it, or if in it they would form by themselves. A place that is lowest at both bounds is lowest at any composition, and otherwise these don't settle it.", "at the bound that is rich in Al": {"on the Sc site": {"r²SCAN": 0.0, "PBEsol": 0.0, "RPBE": 0.0}, "on the Al site": {"r²SCAN": 2.74, "PBEsol": 2.65, "RPBE": 2.26}}, "at the bound that is rich in Sc": {"on the Sc site": {"r²SCAN": 0.72, "PBEsol": 0.73, "RPBE": 0.71}, "on the Al site": {"r²SCAN": 0.0, "PBEsol": 0.0, "RPBE": 0.0}}, "halfway between those": {"on the Sc site": {"r²SCAN": 0.0, "PBEsol": 0.0, "RPBE": 0.0}, "on the Al site": {"r²SCAN": 1.01, "PBEsol": 0.96, "RPBE": 0.78}}}, "series": ["The resistivity of Ta in place of an atom in conductors for wiring", "The resistivity of foreign atoms on the Sc site of Al3Sc", "The resistivity of foreign atoms on the Al site of Al3Sc"], "structures, in r²SCAN": {"crystal": {"primitive vectors, Å": [[4.0871, 0.0, 0.0], [0.0, 4.0871, 0.0], [0.0, 0.0, 4.0871]], "atoms, Å": ["Sc 0 0 0", "Al 0 2.0435 2.0435", "Al 2.0435 0 2.0435", "Al 2.0435 2.0435 0"], "supercell, in primitive vectors": [[3, 0, 3], [0, 3, 3], [-3, 0, 3]]}, "Ta on the Sc site": {"place in the crystal, Å": [0.0, 0.0, 0.0], "nearest atoms, from there": ["Ta 0 0 0", "Al -2.022 -2.022 0", "Al 0 2.022 2.022", "Al 2.022 0 2.022", "Al 2.022 2.022 0", "Al 0 2.022 -2.022", "Al 2.022 0 -2.022", "Al 0 -2.022 -2.022", "Al 0 -2.022 2.022", "Al 2.022 -2.022 0", "Al -2.022 0 -2.022", "Al -2.022 0 2.022", "Al -2.022 2.022 0", "Sc 4.086 0 0", "Sc 0 0 4.086", "Sc 0 0 -4.086", "Sc 0 4.086 0", "Sc 0 -4.086 0", "Sc -4.086 0 0"]}, "Ta on the Al site": {"place in the crystal, Å": [0.0, 2.044, 2.044], "nearest atoms, from there": ["Ta 0 0 0", "Al -2.014 0 1.98", "Al 2.014 -1.98 0", "Al 2.014 0 -1.98", "Al 2.014 0 1.98", "Al 2.014 1.98 0", "Al -2.014 -1.98 0", "Al -2.014 0 -1.98", "Al -2.014 1.98 0", "Sc 0 -2.084 -2.084", "Sc 0 -2.084 2.084", "Sc 0 2.084 2.084", "Sc 0 2.084 -2.084", "Al 0 0 4.083", "Al 0 0 -4.083", "Al 0 4.083 0", "Al 0 -4.083 0", "Al 4.092 0 0", "Al -4.092 0 0"]}}, "run_times": ["r²SCAN relaxation of the perfect crystal in our DFT code (4 atoms): 6 s on 8 vCPUs (AMD EPYC).", "r²SCAN relaxations from several starts, without symmetry, in our DFT code, 2 runs (64 atoms): 198 to 245 s each on 16 vCPUs (AMD EPYC, AMD EPYC 9R45).", "r²SCAN search for lower electronic states in our DFT code, 2 runs (64 atoms): 312 to 451 s each on 16 vCPUs (AMD EPYC, Intel Xeon 6975P-C).", "PBEsol stresses of the perfect crystal, for its volume, in our DFT code (4 atoms): 9 s on 8 vCPUs (AMD EPYC).", "PBEsol search for lower electronic states in our DFT code, 2 runs (64 atoms): 76 to 176 s each on 16 vCPUs (Intel Xeon 6975P-C).", "RPBE stresses of the perfect crystal, for its volume, in our DFT code (4 atoms): 8 s on 8 vCPUs (AMD EPYC).", "RPBE search for lower electronic states in our DFT code, 2 runs (64 atoms): 116 to 179 s each on 16 vCPUs (AMD EPYC, AMD EPYC 9755).", "r²SCAN relaxation in our DFT code, 2 runs (216 atoms): 46 to 163 s each on 16 vCPUs (AMD EPYC, Intel Xeon).", "r²SCAN residual resistivity in our DFT code, 6 runs (64 to 216 atoms): 28 to 1,066 s each on 16 vCPUs (AMD EPYC, Intel Xeon, Intel Xeon 6975P-C).", "PBEsol residual resistivity in our DFT code, 2 runs (216 atoms): 327 to 343 s each on 16 vCPUs (AMD EPYC, Intel Xeon).", "RPBE residual resistivity in our DFT code, 2 runs (216 atoms): 279 to 568 s each on 16 vCPUs (AMD EPYC 9755, Intel Xeon).", "LAK stresses of the perfect crystal, for its volume, in our DFT code (4 atoms): 9 s on 8 vCPUs (AMD EPYC).", "LAK residual resistivity in our DFT code, 2 runs (216 atoms): 320 to 547 s each on 16 vCPUs (Intel Xeon 6975P-C).", "r²SCAN+SOC residual resistivity in our DFT code, 2 runs (64 atoms): 237 to 334 s each on 16 vCPUs (Intel Xeon 6975P-C).", "r²SCAN single point on the perfect supercell in our DFT code, 2 runs (64 to 216 atoms): 6 to 18 s each on 16 vCPUs (AMD EPYC).", "PBEsol single point on the perfect supercell in our DFT code (216 atoms): 18 s on 16 vCPUs (AMD EPYC).", "RPBE single point on the perfect supercell in our DFT code (216 atoms): 18 s on 16 vCPUs (AMD EPYC).", "r²SCAN stresses of the perfect crystal, for its volume, in our DFT code (4 atoms): 10 s on 8 vCPUs (AMD EPYC)."]}